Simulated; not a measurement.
{"formula": "Zn4P6ON12", "space_group": "I-43m", "property": "point defect", "of": {"defect": "Cr on Zn's site"}, "method": {"name": "r²SCAN supercell at one k-point, searched from several starting structures in PBEsol, corrected for its size, and set against HSE06's band edges", "program": "VASP 6.6.1, with our DFT code for the band edges and the permittivity, and pydefect 0.10.1 for the correction", "known_error": "Twenty-nine levels of Ti to Cu, nearly all in tetrahedral semiconductors, were 0.2 eV from measured ones on average, but both in gaps of over 3.5 eV were 0.8 too high; formation energies were 0.5 eV off for Schottky and Frenkel pairs, nearly all in halides, and a like calculation of neutral oxygen vacancies was 0.8 eV off."}, "notes": ["Only the nearest neighbours are listed, so longer bonds may be left out.", "The remaining notes are on the crystal's structure and ground state.", "The gap in r²SCAN is typically 20 to 30% too narrow, by our tests."], "caution": "Some of these results are doubtful; see the notes after them.", "values": {"stable_charges": null, "transition_levels": null, "formation_energy_with_fermi_level_at_valence_band_top_eV": null, "formation_energy_with_fermi_level_in_mid_gap_eV": null}, "structure": {"cell": {"a": 8.023}, "sites": [["Zn", "8c", 0.1483, 0.1483, 0.1483], ["P", "12d", 0.25, 0.5, 0], ["O", "2a", 0, 0, 0], ["N", "24g", 0.1374, 0.1374, 0.4015]], "relaxed_in": "r²SCAN", "starting_structure": "a calculated one from the Materials Project"}, "ground_state": {"method": "r²SCAN", "program": "our DFT code", "energy_above_hull_meV_per_atom": 0, "magnetic_order": "none"}, "notes_on_the_results": {"notes": ["Charges from +4 to −2 were calculated, in a supercell of 92 atoms whose images lie 11.3 Å apart. There, at one mean-value k-point, away from Γ, VASP relaxed 46 defect structures with PBEsol, and then, with r²SCAN, the best at each charge that the defect held. A relaxation stops, often at its first step in the second functional, once it is predicted to gain under 4 meV more in the first or 8 meV in the second, and that gain is counted. One that runs out of steps may have up to 50 meV left. The size correction (after Kumagai and Oba) uses a static permittivity of 8.6.", "The band edges are HSE06's, by our DFT code, 4.6 eV apart. Aligned by the mean electrostatic potential, HSE06's valence-band top lies 0.68 eV below r²SCAN's, and its conduction-band bottom 0.44 eV above r²SCAN's, whose gap is 3.53 eV with the supercell's settings. Unless it is said below, a deep level stays put while those edges move, so its depth changes by that edge's shift.", "The defect's levels aren't settled, since at a charge of +3 a run didn't finish or didn't settle.", "The study goes on without counting those runs of the defect, so none of the numbers below is settled. That leaves no calculated state at a charge of +3, though one there may be stable. It may lie far lower, so any formation energy below may be far too high, and any charge beyond those that were calculated is a guess. As the Fermi level rises through the gap, the defect's charge goes from +2 to +1, then 0, then −1. (+2/+1) lies 0.90 eV above the valence-band top and 3.74 eV below the conduction-band bottom. (+1/0) lies 2.29 eV above the valence-band top and 2.35 eV below the conduction-band bottom. (0/−1) lies 3.72 eV above the valence-band top and 0.92 eV below the conduction-band bottom.", "At a charge of +2, with two unpaired electrons and 91% of the atoms' spin on one Cr, it has 1 O at 1.76 Å and 3 N at 1.93 Å, where Zn had 3 N at 2.03 Å and 1 O at 2.06 Å. At a charge of +1, with three unpaired electrons and 96% of the atoms' spin on one Cr, it has 3 N at 1.99 Å and 1 O at 2.02 Å, where Zn had 3 N at 2.03 Å and 1 O at 2.06 Å. At a charge of 0, with four unpaired electrons and 97% of the atoms' spin on one Cr, it has 3 N at 2.06 to 2.26 Å and 1 O at 2.07 Å, where Zn had 3 N at 2.03 Å and 1 O at 2.06 Å. At a charge of −1, with five unpaired electrons and 95% of the atoms' spin on one Cr, it has 1 O at 2.07 Å and 3 N at 2.27 to 2.33 Å, where Zn had 3 N at 2.03 Å and 1 O at 2.06 Å, and lies 0.4 Å off the site.", "Formation energy, not settled: 1.54 eV with the Fermi level in mid-gap (−1.65 eV at the valence-band top and 0.62 eV at the conduction-band bottom), with chemical potentials, counted from the elements at 0 K, of −1.29 eV for Cr and −0.29 eV for Zn, in equilibrium with solid Zn₂PN₃ from the Materials Project, solid Zn₃(PO₄)₂ from the Materials Project, solid ZnP₂ from the Materials Project and solid ZnCr₂O₄ from the Materials Project. By these energies the crystal can't form from N₂ and O₂ at 1000 K and 1 bar (−1.03 eV for N and −1.10 eV for O), so the growth that needs the least of those gases is taken, whether or not it is the best. Where the energy is below zero, the defect would form until it had moved the Fermi level.", "At a charge of +1 the defect can capture an electron from the conduction-band bottom, which frees 2.35 eV. Its luminescence isn't settled, since its levels aren't, so these numbers are only for information. The atoms then move, by 2.1 amu^½ Å in mass-weighted distance, and give 0.85 eV to phonons, so the emission peaks at 1.50 eV. Of that relaxation, 0.23 eV is the correction for the cell's size, mostly for the ions' polarisation beyond it. The motion and its forces are only those within the cell. By the forces that set off that motion, the phonons' mean energy is 80 meV, and so the Huang–Rhys factor is 11. That makes the band 0.61 eV wide at half its height in the cold, and 0.64 eV at 300 K. The two states' parabolas cross 0.66 eV up, which is the classical barrier to capture without light. Any error in HSE06's gap passes into these energies.", "At a charge of +3, −1 and −2 at least one starting structure didn't settle, or rearranged the whole cell, and is left out. Where Cr has a partly filled d or f shell, its levels are less sure, since r²SCAN misplaces such a shell. At a charge of +4 a state with four unpaired electrons lay lowest in PBEsol, but had some of its charge in a band. So the one that was kept, with no unpaired electrons, may be an excited state, and that charge more stable than it seems."]}, "run_times": {"this_property": ["Our DFT code, r²SCAN single point (23 atoms, 32 k-points): 6 s on 4 vCPUs (Intel Xeon 6975P-C).", "Our DFT code, HSE06 single point with band energies (23 atoms, 3×3×3 k-mesh, bands at 4 k-points): 37 s on 16 vCPUs (AMD EPYC).", "Our DFT code, r²SCAN single point with band energies (23 atoms, 5×5×5 k-mesh, bands at 4 k-points): 12 s on 4 vCPUs (Intel Xeon 6975P-C).", "Our DFT code, r²SCAN DFPT Γ-point phonons, permittivity and Born charges with their ground state (23 atoms, 32 k-points, further k-points of its own for the field's response): 49 s on 16 vCPUs (AMD EPYC).", "pydefect, finite-size charge corrections, 42 runs: 2 to 4 s each on 4 vCPUs, summing to 94 s.", "Its runs, timed or not, include those on the perfect crystal, and any on an element, but not those behind its hull of competing phases."]}}